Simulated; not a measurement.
{"formula": "Rb2OsO2Cl4", "space_group": "I4/mmm", "property": "refractive index and optical absorption", "method": {"name": "r²SCAN+rVV10 by independent particles, moved to HSE06's gap, without excitons, local fields, phonons or spin–orbit coupling", "program": "dft", "known_error": "In our tests on 54 crystals with direct gaps over 1.2 eV, it missed the refractive index measured below the gap by 3% on average, while Abbe numbers were about a quarter too high, and absorption near the edge was often only half the measured."}, "notes": ["If p, d or f levels of Os form a band edge, spin–orbit coupling mixes them, which can brighten a weak or forbidden transition, though not one that parity forbids, and can shrink the spread between polarisations.", "If this gap lies between the filled and the empty d levels of Os, excitations within that shell can absorb light far below it.", "The onsets share the error of HSE06's gap. In our tests on 13 compounds of Ru, Rh or Os without moments, to which it gave under 2.3 eV, HSE06's gap was always wider than the measured one, by 0.35 eV on average.", "Coordinates of k are in the reciprocal axes of the conventional cell.", "The remaining notes are on the crystal's structure and ground state.", "The gap in r²SCAN+rVV10 is typically 20 to 30% too narrow, by our tests."], "caution": "Some of these results are doubtful; see the notes after them.", "values": {"refractive_index_at_long_wavelengths": 1.87, "electronic_permittivity": 3.51, "refractive_index_at_589_nm": 1.93, "refractive_index_at_589_nm_by_polarisation": {"across c": 1.84, "along c": 2.1}, "birefringence_at_long_wavelengths": 0.213, "birefringence_at_589_nm": 0.256, "abbe_number": 21, "onset_of_direct_absorption_at_1_per_μm_eV": 4.54, "onset_above_band_gap_eV": 1.33, "onset_of_direct_absorption_at_10_per_μm_eV": 4.67, "direct_absorption_at_589_nm_per_μm": 0, "efficiency_of_an_ideal_solar_cell_0.5_μm_thick_by_direct_absorption_percent": 0.3}, "structure": {"cell": {"a": 6.993, "c": 9.041}, "sites": [["Rb", "4d", 0, 0.5, 0.25], ["Os", "2a", 0, 0, 0], ["O", "4e", 0, 0, 0.1919], ["Cl", "8h", 0.2427, 0.2427, 0]], "relaxed_in": "r²SCAN+rVV10", "starting_structure": "a calculated one, made by putting other elements into a structure from the Materials Project or the Crystallography Open Database and relaxing it with the learned potential PET-OMat"}, "ground_state": {"method": "r²SCAN+rVV10", "program": "dft", "energy_above_hull_meV_per_atom": 4, "magnetic_order": "none"}, "notes_on_the_results": {"notes": ["Every transition is moved up by 1.27 eV, which makes the least direct gap 3.20 eV, as in HSE06. That is also its band gap.", "The transition across r²SCAN+rVV10's least direct gap, at the zone-boundary point k = (0.5, 0.5, 0), is forbidden or nearly so: its Kane energy 2|p|²/m is under 0.01 eV. The first transition at that point whose mean Kane energy is 1 eV or more lies 1.65 eV higher.", "Direct absorption that is under 1 per μm, but can still matter in a thick piece, begins at the least direct gap of 3.20 eV.", "Some polarisation reaches 1 per μm at 4.47 eV, and at 4.67 eV all of them do, a spread of 0.20 eV. By axis, it is first reached at 4.67 eV across c and 4.47 eV along c.", "Up to 10 eV, the mean ε₂, smoothed by 0.1 eV, has peaks of 4.9 at 4.9 eV, 6.4 at 5.4 eV and 3.6 at 7.5 eV.", "Spin–orbit coupling, which is left out, narrows the least direct gap by 0.05 eV, and may move the onsets by as much."]}, "run_times": {"this_property": ["HSE06 single point with band energies (9 atoms, 75 k-points, bands at 4 k-points): 17 s on 16 vCPUs (Intel Xeon).", "r²SCAN+rVV10 single point with independent-particle optics (9 atoms, 75 k-points, 83 bands, k·p interpolation between the k-points): 69 s on 4 vCPUs (Intel Xeon).", "r²SCAN+rVV10 single point with independent-particle optics (9 atoms, 75 k-points, 1 k-point for the optics, 22 empty bands): 18 s on 4 vCPUs (Intel Xeon).", "Together these used 10 vCPU-minutes."]}}